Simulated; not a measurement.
{"formula": "Sn6SiO8", "space_group": "P6_3mc", "property": "electric field gradients and quadrupole couplings", "method": {"name": "r²SCAN", "program": "dft", "known_error": "In our tests on 74 crystals, 83 quadrupole couplings of various elements lay typically 10% from the measured ones, and within 25% four times in five, though small ones can be far off."}, "notes": ["The gradients are for atoms at rest. Vzz is the tensor's principal value of largest size. A coupling is the size of eQVzz/h, for the isotope's tabulated quadrupole moment Q (Stone, IAEA, INDC(NDS)-0833, 2021). A site's number counts its element's sites in the structure's order.", "Spin–orbit coupling is left out, which can move the gradients at and beside Sn. In our tests it moved some heavy elements' by next to nothing, and Bi's in Bi₂Se₃ by over half.", "The remaining notes are on the crystal's structure and ground state.", "The gap in r²SCAN is typically 20 to 30% too narrow, by our tests."], "values": {"sites": {"Sn1": {"Vzz_1e21_V_per_m2": -32.8, "asymmetry": 0.69}, "Sn2": {"Vzz_1e21_V_per_m2": -30.0, "asymmetry": 0.73}, "Si": {"Vzz_1e21_V_per_m2": -0.21, "asymmetry": 0.0}, "O1": {"Vzz_1e21_V_per_m2": 3.99, "asymmetry": 0.0, "Vzz_axis": "along c (towards a neighbouring Si)", "isotope": "17O", "quadrupole_coupling_size_MHz": 2.47, "highest_NQR_line_MHz": 0.741}, "O2": {"Vzz_1e21_V_per_m2": -8.44, "asymmetry": 0.0, "Vzz_axis": "along c", "isotope": "17O", "quadrupole_coupling_size_MHz": 5.22, "highest_NQR_line_MHz": 1.57}, "O3": {"Vzz_1e21_V_per_m2": -7.21, "asymmetry": 0.02, "Vzz_axis": "at 74° to its shortest bond (to Sn)", "isotope": "17O", "quadrupole_coupling_size_MHz": 4.47, "highest_NQR_line_MHz": 1.34}, "O4": {"Vzz_1e21_V_per_m2": 3.72, "asymmetry": 0.18, "Vzz_axis": "towards a neighbouring Si", "isotope": "17O", "quadrupole_coupling_size_MHz": 2.3, "highest_NQR_line_MHz": 0.686}}}, "structure": {"cell": {"a": 7.321, "c": 11.847}, "sites": [["Sn", "6c", 0.1723, 0.8277, 0], ["Sn", "6c", 0.4941, 0.5059, 0.2424], ["Si", "2b", "1/3", "2/3", 0.499], ["O", "2b", "1/3", "2/3", 0.3601], ["O", "2b", "1/3", "2/3", 0.9782], ["O", "6c", 0.1933, 0.8067, 0.1744], ["O", "6c", 0.4559, 0.5441, 0.546]], "relaxed_in": "r²SCAN", "starting_structure": "a measured one from the Crystallography Open Database"}, "ground_state": {"method": "r²SCAN", "program": "dft", "energy_above_hull_meV_per_atom": 45, "magnetic_order": "none"}, "notes_on_the_results": {"notes": ["By Löwdin's projections, O1's p orbital along the axis of Vzz holds 1.63 electrons, and the two across it 1.74 each on average; O2's p orbital along the axis of Vzz holds 1.86 electrons, and the two across it 1.61 each on average; O3's p orbital along the axis of Vzz holds 1.84 electrons, and the two across it 1.61 each on average. These counts move charge from anions to cations, so they compare only between sites with like neighbours, and to about 0.03 electron. They can explain a change of tens of percent in a gradient, but no smaller one."]}, "run_times": {"this_property": ["r²SCAN single point with electric field gradients (30 atoms, 100 k-points): 27 s on 4 vCPUs (AMD EPYC).", "r²SCAN single point (30 atoms, 100 k-points): 38 s on 4 vCPUs (AMD EPYC).", "Together these used 4.3 vCPU-minutes."]}}